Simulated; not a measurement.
{"formula": "AlN", "crystal": "AlN", "space_group": "P6_3mc", "property": "how much a point defect lowers the lattice thermal conductivity", "of": {"defect": "Mo on Al's site", "site": "2b (0.3333, 0.6667, 0.0017)", "charge": 3, "unpaired_electrons": 0, "guest's_distance_from_that_site_in_r²SCAN_Å": 0.06, "masses_amu": {"Mo": 96.0, "Al": 27.0}, "1e20_per_cm3_as_percent_of_the_atoms": 0.1}, "series": ["Defects on Al's site in AlN, at a charge of +3, as scatterers of heat", "Mo on Al's site in AlN, at each charge, as a scatterer of heat", "Mo on Al's site in different crystals, at a charge of +3, as a scatterer of heat"], "method": {"programs": "VASP 6.6.1 for the forces, phono3py 4.13 for three-phonon scattering and the Boltzmann equation, FourPhonon 1.3 for four-phonon scattering, and our own scripts for the sum over the three lowest branches, isotope scattering (by Tamura's formula), relaxations, force constants and T-matrix", "steps": ["The defect's spin and starting structure were taken from a separate search of ours in VASP, among several structures. By that search's energies in r²SCAN, set against HSE06's band edges, this is its stable charge for Fermi levels from 0 to 1.24 eV above the valence-band top, in a gap of 5.6 eV.", "It was relaxed in r²SCAN in supercells of 72 and 192 sites, and from r²SCAN's structure in HSE06 and in PBEsol in 72, each at that method's own lattice constants, in a uniform background charge. Since one k-point can distort a defect in the small supercell, r²SCAN relaxed it there with 3 symmetric ones, and the force that one alone then leaves was taken out of the other two methods' relaxations. Its distances and stretching constants are given for the large supercell in r²SCAN, and for the small one in the other two.", "In each of those, force constants were calculated for the guest and its first neighbours, and for any far-moved or spin-bearing atoms and their neighbours, by moves of ±0.02 Å, with symmetry used for equivalent atoms. In r²SCAN's small supercell that was done for the nearest 18 atoms, out to about the second neighbours, and every method takes the outer ones' part from there. HSE06 and PBEsol take the change from the small supercell to the large one from r²SCAN. Further out, to about 9 Å, the change in the force constants comes from the defect's strain and the pure crystal's third-order constants.", "Each phonon's rate of scattering is the T-matrix's, which holds to all orders for one defect in an endless crystal (after Mingo and others, 2010). It's averaged over the defect's orientations, multiplied by the concentration, and added to the phonon's other rates. A rate that is given for a frequency is a weighted mean over the phonons within about 12% of it, each scaled to it as the fourth power (or within about 20% and as the square, for the pure crystal's). So near a sharp resonance it can be far from the rate at that very frequency. Mass and bonds interfere, so their separate parts don't add up to the whole. A resonance here is a frequency at which one scattering channel's phase shift rises through an odd multiple of π/2, where that channel scatters as strongly as it can. It may be sharp or very broad, and is counted only if the shift goes on by at least 0.1π before it falls back. The shifts are found with the crystal's spectrum smoothed over about 0.2% of its highest frequency, so a resonance that needs a sharper feature of that spectrum, such as a flat band's edge, isn't counted. In 200 tests on coarser grids of frequencies and wavevectors, 96% gave the same result within 3%. In the others the lowest resonance moved by up to 60%, or was found on only one grid.", "The pure crystal was relaxed in each method, at 0 K and with no thermal expansion. HSE06's was relaxed in r²SCAN with the hybrid's change in the forces and stress added, as found in a supercell of 72 atoms.", "Its harmonic force constants come from moving each atom by ±0.02 Å, in r²SCAN in a supercell of 192 atoms. HSE06's and PBEsol's are those, plus the method's own difference from r²SCAN in 72 atoms. Each supercell has one k-point, away from Γ, and a cutoff of 420 eV. The dipoles' long-range part has VASP's Born charges in PBEsol, and the electronic permittivity in r²SCAN from our DFT code. It's multiplied by 1.01 in HSE06 and 0.92 in PBEsol, as fitted to their distant force constants.", "Its third- and fourth-order constants were fitted to the forces in small, randomly shaken supercells, in r²SCAN and in PBEsol. HSE06 has no fit of its own. It takes r²SCAN's, with the third order multiplied by 0.99, the ratio of the two methods' cubic forces in one shaken supercell.", "The conductivity is the lattice's alone, with three-phonon, four-phonon and natural isotope scattering, and is a mean over directions unless one is named. Relaxation times were summed over a mesh of 10,625 wavevectors, except in the three lowest branches, which our own script summed over 6,000 distinct ones that crowd towards Γ. There the three- and four-phonon rates are interpolated, with the three-phonon ones near Γ calculated on meshes two and four times as fine. For longer waves than were calculated, both are taken to fall as the square of the frequency. What the full solution of the Boltzmann equation adds to the relaxation times' result was taken from a mesh of 2,025 wavevectors, and the tunnelling between branches was added."], "known_error": "This method missed our pass mark against measurements at 300 K. For 11 impurities that give few free carriers, r²SCAN's added thermal resistivity is typically off by a factor of 1.6, either way, where the mark was 1.5. The worst three are off by 2.5 to 3, and the conductivity itself typically by 22%. Of 21 pairs of their samples that differ clearly, 15 are in the right order. A twelfth impurity gave no result. It's much worse for dopants that give free carriers. For five in Si, 3C-SiC and GaN, the measured added resistivity is typically four times r²SCAN's, and can be far more, probably because the carriers' own scattering is left out. So these values aren't those of a crystal with that many free carriers. The change in the force constants is cut off beyond the nearest atoms, in every method alike. Against r²SCAN's own forces for a frozen sound wave, on ten dopants, that put the bonds' part of the scattering off by about 10% in the middle of the acoustic band, and by a typical factor of 1.5 (2.7 at worst) at the lowest frequencies tested, either way. Against published calculations of 12 defects, r²SCAN's added resistivity is within 40% for nine. For three shallow dopants it's about two to four times smaller than theirs, which we haven't explained."}, "results": {"r²SCAN": {"mean_conductivity_at_300_K_without_free_carriers_W_per_m_K": {"pure": 339, "1e17 per cm³": 338, "1e18 per cm³": 327, "1e19 per cm³": 258, "1e20 per cm³": 115, "1e21 per cm³": 35.6}, "defects_per_cm3_that_lower_it_by": {"a tenth": 3.2e+18, "half": 4.1e+19}, "with_1e20_defects_per_cm3": {"fall_at_300_K_percent": 66, "added_thermal_resistivity_at_300_K_m_K_per_kW": 5.7, "conductivity_at_300_K_with_part_of_the_scattering_W_per_m_K": {"the change of mass alone": 153, "the change of the bonds alone": 198}, "other_conductivities_W_per_m_K": {"across c, at 300 K": {"pure": 347, "with_defects": 117}, "along c, at 300 K": {"pure": 324, "with_defects": 112}, "at 200 K": {"pure": 724, "with_defects": 160}, "at 400 K": {"pure": 219, "with_defects": 93.4}, "at 600 K": {"pure": 129, "with_defects": 69.5}, "with boundaries that limit free paths to 20 nm, at 300 K": {"pure": 36.8, "with_defects": 24.4}, "with boundaries that limit free paths to 100 nm, at 300 K": {"pure": 103, "with_defects": 44.3}, "with boundaries that limit free paths to 1000 nm, at 300 K": {"pure": 227, "with_defects": 70.0}}, "below_which_half_of_the_heat_is_carried_by_relaxation_times_at_300_K": {"frequency_THz": {"pure": 5.4}, "free_path_nm": {"pure": 280}}, "mean_scattering_rates_of_phonons_at_300_K_per_ns": {"2 THz": {"by_the_defects": 1.5, "by_their_mass_alone": 0.95, "by_their_bonds_alone": 0.4, "in_the_pure_crystal": 3.2}, "3 THz": {"by_the_defects": 11, "by_their_mass_alone": 7.3, "by_their_bonds_alone": 2.0, "in_the_pure_crystal": 7.0}, "4 THz": {"by_the_defects": 76, "by_their_mass_alone": 49, "by_their_bonds_alone": 6.2, "in_the_pure_crystal": 13}, "6 THz": {"by_the_defects": 200, "by_their_mass_alone": 190, "by_their_bonds_alone": 30, "in_the_pure_crystal": 32}, "8 THz": {"by_the_defects": 150, "by_their_mass_alone": 59, "by_their_bonds_alone": 110, "in_the_pure_crystal": 63}, "12 THz": {"by_the_defects": 200, "by_their_mass_alone": 64, "by_their_bonds_alone": 160, "in_the_pure_crystal": 150}}}, "lowest_resonance": {"frequency_THz": 4.9}, "the_guest's_neighbours": [{"to": "3 N", "distance_Å": 1.87, "stretching_constant_eV_per_Å2": 21.0}, {"to": "1 N", "distance_Å": 1.87, "stretching_constant_eV_per_Å2": 19.4}], "Al's_neighbours_in_the_pure_crystal": [{"to": "3 N", "distance_Å": 1.89, "stretching_constant_eV_per_Å2": 9.0}, {"to": "1 N", "distance_Å": 1.9, "stretching_constant_eV_per_Å2": 8.2}], "principal_stiffnesses_against_moving_that_atom_alone_eV_per_Å2": {"Mo": [38.2, 46.7, 46.7], "Al in the pure crystal": [20.8, 23.0, 23.0]}}, "HSE06": {"mean_conductivity_at_300_K_without_free_carriers_W_per_m_K": {"pure": 334, "1e17 per cm³": 333, "1e18 per cm³": 322, "1e19 per cm³": 255, "1e20 per cm³": 114, "1e21 per cm³": 35.2}, "defects_per_cm3_that_lower_it_by": {"a tenth": 3.2e+18, "half": 4.1e+19}, "with_1e20_defects_per_cm3": {"fall_at_300_K_percent": 66, "added_thermal_resistivity_at_300_K_m_K_per_kW": 5.8, "conductivity_at_300_K_with_part_of_the_scattering_W_per_m_K": {"the change of mass alone": 151, "the change of the bonds alone": 194}, "other_conductivities_W_per_m_K": {"across c, at 300 K": {"pure": 342, "with_defects": 115}, "along c, at 300 K": {"pure": 320, "with_defects": 111}, "at 200 K": {"pure": 712, "with_defects": 157}, "at 400 K": {"pure": 216, "with_defects": 92.3}, "at 600 K": {"pure": 127, "with_defects": 68.8}, "with boundaries that limit free paths to 20 nm, at 300 K": {"pure": 36.8, "with_defects": 24.2}, "with boundaries that limit free paths to 100 nm, at 300 K": {"pure": 102, "with_defects": 43.7}, "with boundaries that limit free paths to 1000 nm, at 300 K": {"pure": 224, "with_defects": 69.0}}, "below_which_half_of_the_heat_is_carried_by_relaxation_times_at_300_K": {"frequency_THz": {"pure": 5.3}, "free_path_nm": {"pure": 280}}, "mean_scattering_rates_of_phonons_at_300_K_per_ns": {"2 THz": {"by_the_defects": 1.5, "by_their_mass_alone": 0.98, "by_their_bonds_alone": 0.42, "in_the_pure_crystal": 3.3}, "3 THz": {"by_the_defects": 11, "by_their_mass_alone": 7.6, "by_their_bonds_alone": 2.1, "in_the_pure_crystal": 7.1}, "4 THz": {"by_the_defects": 76, "by_their_mass_alone": 51, "by_their_bonds_alone": 6.2, "in_the_pure_crystal": 14}, "6 THz": {"by_the_defects": 200, "by_their_mass_alone": 190, "by_their_bonds_alone": 32, "in_the_pure_crystal": 32}, "8 THz": {"by_the_defects": 160, "by_their_mass_alone": 60, "by_their_bonds_alone": 110, "in_the_pure_crystal": 65}, "12 THz": {"by_the_defects": 200, "by_their_mass_alone": 64, "by_their_bonds_alone": 160, "in_the_pure_crystal": 150}}}, "lowest_resonance": {"frequency_THz": 4.9}, "the_guest's_neighbours": [{"to": "3 N", "distance_Å": 1.85, "stretching_constant_eV_per_Å2": 21.7}, {"to": "1 N", "distance_Å": 1.85, "stretching_constant_eV_per_Å2": 20.4}], "Al's_neighbours_in_the_pure_crystal": [{"to": "3 N", "distance_Å": 1.89, "stretching_constant_eV_per_Å2": 8.8}, {"to": "1 N", "distance_Å": 1.9, "stretching_constant_eV_per_Å2": 7.9}], "principal_stiffnesses_against_moving_that_atom_alone_eV_per_Å2": {"Mo": [40.3, 48.7, 48.8], "Al in the pure crystal": [20.6, 22.8, 22.8]}}, "PBEsol": {"mean_conductivity_at_300_K_without_free_carriers_W_per_m_K": {"pure": 308, "1e17 per cm³": 307, "1e18 per cm³": 297, "1e19 per cm³": 235, "1e20 per cm³": 104, "1e21 per cm³": 31.6}, "defects_per_cm3_that_lower_it_by": {"a tenth": 3.2e+18, "half": 4.1e+19}, "with_1e20_defects_per_cm3": {"fall_at_300_K_percent": 66, "added_thermal_resistivity_at_300_K_m_K_per_kW": 6.4, "conductivity_at_300_K_with_part_of_the_scattering_W_per_m_K": {"the change of mass alone": 140, "the change of the bonds alone": 175}, "other_conductivities_W_per_m_K": {"across c, at 300 K": {"pure": 314, "with_defects": 105}, "along c, at 300 K": {"pure": 297, "with_defects": 102}, "at 200 K": {"pure": 644, "with_defects": 140}, "at 400 K": {"pure": 201, "with_defects": 85.0}, "at 600 K": {"pure": 118, "with_defects": 63.7}, "with boundaries that limit free paths to 20 nm, at 300 K": {"pure": 35.5, "with_defects": 23.5}, "with boundaries that limit free paths to 100 nm, at 300 K": {"pure": 97.6, "with_defects": 42.3}, "with boundaries that limit free paths to 1000 nm, at 300 K": {"pure": 211, "with_defects": 65.8}}, "below_which_half_of_the_heat_is_carried_by_relaxation_times_at_300_K": {"frequency_THz": {"pure": 5.2}, "free_path_nm": {"pure": 260}}, "mean_scattering_rates_of_phonons_at_300_K_per_ns": {"2 THz": {"by_the_defects": 1.9, "by_their_mass_alone": 1.2, "by_their_bonds_alone": 0.59, "in_the_pure_crystal": 3.7}, "3 THz": {"by_the_defects": 15, "by_their_mass_alone": 9.4, "by_their_bonds_alone": 2.9, "in_the_pure_crystal": 7.8}, "4 THz": {"by_the_defects": 110, "by_their_mass_alone": 69, "by_their_bonds_alone": 8.7, "in_the_pure_crystal": 15}, "6 THz": {"by_the_defects": 170, "by_their_mass_alone": 140, "by_their_bonds_alone": 46, "in_the_pure_crystal": 36}, "8 THz": {"by_the_defects": 160, "by_their_mass_alone": 64, "by_their_bonds_alone": 110, "in_the_pure_crystal": 70}, "12 THz": {"by_the_defects": 200, "by_their_mass_alone": 60, "by_their_bonds_alone": 170, "in_the_pure_crystal": 180}}}, "lowest_resonance": {"frequency_THz": 4.6}, "the_guest's_neighbours": [{"to": "3 N", "distance_Å": 1.86, "stretching_constant_eV_per_Å2": 20.9}, {"to": "1 N", "distance_Å": 1.87, "stretching_constant_eV_per_Å2": 19.3}], "Al's_neighbours_in_the_pure_crystal": [{"to": "3 N", "distance_Å": 1.89, "stretching_constant_eV_per_Å2": 8.8}, {"to": "1 N", "distance_Å": 1.9, "stretching_constant_eV_per_Å2": 7.9}], "principal_stiffnesses_against_moving_that_atom_alone_eV_per_Å2": {"Mo": [36.8, 45.2, 45.2], "Al in the pure crystal": [19.6, 21.8, 21.8]}}}, "agreement": "At 300 K, 1e20 of these defects per cm³ lower the mean conductivity by 66% in r²SCAN, 66% in HSE06 and 66% in PBEsol. So the methods agree closely on the added resistivity, whose largest value is 1.12 times the smallest. Beside that of the Al that it replaces, the guest's mean stiffness is 97% higher in r²SCAN, 108% higher in HSE06 and 101% higher in PBEsol. In every method the change of mass alone scatters more than that of the bonds. The lowest resonance is at 4.9 THz in r²SCAN, 4.9 THz in HSE06 and 4.6 THz in PBEsol.", "structure": {"host": {"cell_in_Å": {"r²SCAN": {"a": 3.105, "c": 4.976}, "HSE06": {"a": 3.104, "c": 4.975}, "PBEsol": {"a": 3.113, "c": 4.982}}, "sites_in_r²SCAN": [["Al", "2b", 0.3333, 0.6667, 0.0017], ["N", "2b", 0.3333, 0.6667, 0.3833]], "starting_structure": "a measured one from the Crystallography Open Database"}, "the_guest's_place_in_r²SCAN_as_fractions_of_the_cell": [0.333, 0.666, 0.99], "nearby_atoms_in_r²SCAN_in_Å_from_the_guest_with_x_along_a_and_y_in_the_plane_of_a_and_b": [["Mo", 0.0, 0.0, 0.0], ["N", 0.0, 0.0, 1.87], ["N", 1.55, -0.89, -0.54], ["N", 0.0, 1.79, -0.54], ["N", -1.55, -0.89, -0.53], ["N", 0.0, 0.0, -2.98], ["Al", 1.58, -0.91, -2.56], ["Al", 0.0, 1.82, -2.56], ["Al", -1.58, -0.91, -2.56], ["Al", -1.63, 2.75, 0.08], ["Al", 1.57, -2.79, 0.08], ["Al", 3.2, 0.04, 0.08], ["Al", 1.63, 2.75, 0.08], ["Al", -3.2, 0.04, 0.08], ["Al", -1.63, -0.94, 2.59], ["Al", -1.56, -2.79, 0.08], ["Al", 1.63, -0.94, 2.59], ["Al", 0.0, 1.89, 2.59]]}, "notes": {"on all the methods": ["These values are for this defect alone, spread at random, with no clusters or precipitates. The higher concentrations may be far more than the crystal can dissolve.", "A charged defect comes with free carriers or with other defects that balance its charge, and their own scattering is left out, as is any heat that carriers conduct. For a shallow dopant, the free carriers can scatter more than the dopant does.", "The charge's pull on the ions is included only within the supercell. In 16 tests in r²SCAN, carrying it on to 11 Å by Coulomb's law typically raised the added resistivity by about 10% (from −4 to +21%), so it's probably a little low here, unless other charges screen that pull. The rates at the lowest frequencies typically rose by half, and at most nearly threefold, while some others fell. In 56 more tests it moved the lowest resonance by over 10% in about a tenth, and at most by a factor of two.", "Spin–orbit coupling is left out.", "In r²SCAN, the added resistivity at 1e20 per cm³ changes by 2.1% without the finest mesh of wavevectors, by relaxation times, and by 6.3% if the second neighbours' own force constants come from the strain alone.", "In the small supercell, one k-point leaves a force of up to 0.12 eV/Å in r²SCAN on the structure that was relaxed with several. So the defect feels its periodic images strongly there, and the other methods' differences from r²SCAN are less sure.", "The pure crystal's own force constants and scattering rates were calculated once beforehand, in 203 core-hours, which the runs below leave out.", "VASP prints its BRMIX warning once in a charged cell's first, rough run, since that starts from neutral atoms' density. That one is harmless."]}, "run_times": ["r²SCAN relaxation in VASP, 2 runs (72 to 192 atoms): 523 to 655 s each on 32 vCPUs (AMD EPYC, Intel Xeon).", "r²SCAN relaxation in VASP (72 atoms): 139 s on 16 vCPUs (AMD EPYC).", "r²SCAN force constants in VASP (72 atoms): 1,690 s on 16 vCPUs (AMD EPYC).", "the change in the force constants, and the supercell's stability, 4 runs: 1 to 3 s each on 4 vCPUs (AMD EPYC).", "r²SCAN force constants in VASP, 2 runs (192 atoms): 797 to 1,842 s each on 32 vCPUs (AMD EPYC, Intel Xeon).", "the T-matrix, and the Boltzmann equation in phono3py, 3 runs: 220 to 270 s each on 16 vCPUs (AMD EPYC, Intel Xeon).", "the scattering's phase shifts, for any resonances, 3 runs: 59 to 76 s each on 16 vCPUs (AMD EPYC, Intel Xeon).", "HSE06 relaxation in VASP (72 atoms): 306 s on 16 vCPUs (Intel Xeon).", "HSE06 force constants in VASP (72 atoms): 1,670 s on 16 vCPUs (AMD EPYC).", "PBEsol relaxation in VASP (72 atoms): 67 s on 16 vCPUs (Intel Xeon).", "PBEsol force constants in VASP (72 atoms): 415 s on 16 vCPUs (AMD EPYC)."]}